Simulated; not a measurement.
{"title": "Diffusion of B through NiAl, as an interstitial", "series": ["B in intermetallic compounds, between the sites", "Light impurities in NiAl, between the sites"], "method": "Plane-wave PAW DFT in VASP 6.6.1, in a neutral periodic cell of the ideal crystal, of fixed size, with no spin–orbit coupling. The supercells have no spin, though PBEsol tested the guest's main structures for a moment. The learned potentials PET-OMat-S 1.0 and PET-MAD-S 1.6 proposed structures and shaped the optimiser's steps, and give none of the values. r²SCAN relaxed them with quicker settings: a coarse 2×2×2 k-mesh, a smearing of 0.2 eV, a cutoff of 400 eV, and softer PAW datasets, some with fewer semicore shells. Those also gave the guest's force constants, by central differences with the host held still. Its final energies are single points at 500 eV, with the recommended or harder datasets, on a 5×5×5 mesh in the coarse mesh's density (Harris's energy), extrapolated from a smearing of 0.1 eV to none. For those each structure was given any symmetry that it had within 0.1 Å, and stretched to those datasets' lattice, which was relaxed at 800 eV. r²SCAN+rVV10, PBEsol and RPBE gave single points at those structures on the coarse mesh, stretched to each one's own lattice (for r²SCAN+rVV10 only to first order, by the pressure), and take r²SCAN's correction for the mesh and its force constants. Each relaxed its own gases and elements.", "search": "Between them the potentials found 7 forms and tried 103 paths. r²SCAN's runs on those that could matter numbered 28 for single points, 3 for relaxations and 6 for searches for saddles. Each new saddle that converged was followed down to its ends. Twenty random cases were searched again, harder and from another seed but with the same potentials. They gave no path that was over 0.02 eV (1%) lower. The guest may push out a host atom that stays near, but the crystal has no other defect. In a real film, grain boundaries are often much faster than the lattice.", "definitions": "A migration barrier is the highest saddle of the lowest path found on which the guest can travel without end in those directions, over its lowest form. Directions are on the conventional cell's three axes. The diffusivity is a lone interstitial's, from harmonic transition-state theory for each hop found, summed over the crystal's network of them. It counts only the guest's own vibrations, and leaves out the host's, tunnelling, recrossing, expansion, melting and changes of phase. The theory fails where a barrier is under a few kT, and an error of 0.1 eV is 0.75 decades at 400 °C. The activation energy and D₀ are those of the tangent to ln D against 1/kT. The permeability is the interstitials' steady flux times a film's thickness, with 1 bar of each named gas on one side and no guest on the other. It assumes a dilute solution, surfaces in equilibrium with the gases, and that no compound of the guest forms, so under a reactive gas it's only a coefficient, to be scaled down to the guest's real activity. A relaxation volume is the defect's swelling of the crystal at a fixed shape: the rise in the cell's pressure times its volume, over the bulk modulus for an even scaling of the perfect crystal. A free crystal's can differ much where the crystal is anisotropic or its atoms shift under pressure, and a small one even in sign. The strain energy is roughly what the even swelling would release, and hasn't been taken off.", "known_errors": "The main method was set against measurements of B, C, N or O in compounds: 1 of its activation energies was off by 8% (0.17 eV too high). That had too few cases for a verdict. Any other quantity here is unchecked. In tests, a still finer mesh moved barriers by up to 0.04 eV (3%) in eight cases, harder datasets at 600 eV by up to 0.01 eV (1%) in six, and a self-consistent density by as much in five. The fine mesh's own correction can be 0.2 eV (about 10%), so the path that the coarse one chose may not be quite the lowest. The cell's size wasn't tested. Relaxation volumes come from the coarse mesh, and were up to 12% off for five interstitials, and probably about 20% for copper's vacancy, though one doubtful test gave 50%. A hop that seemed to lie well under the highest had only one single point, which can miss its top.", "doubts": ["Some of these results are doubtful; see the notes after them."], "host": {"name": "NiAl", "structure": "CsCl type", "space_group": "Pm-3m (221)", "r²SCAN lattice constants, Å": [2.862, 2.862, 2.862], "r²SCAN bulk modulus, under a uniform stretch with no relaxation, GPa": 180, "supercell": "108 sites, about 12 Å or more from their images", "formation energy, eV per atom": {"r²SCAN": -0.69, "r²SCAN+rVV10": -0.69, "PBEsol": -0.68, "RPBE": -0.64}, "r²SCAN mean Bader charges, e": {"Ni": -1.88, "Al": 1.88}}, "traps": "In r²SCAN, the Al vacancy binds this guest by 2.91 eV. That vacancy isn't a plain one: when alone a host atom takes another element's site. In r²SCAN, the Ni vacancy binds this guest by 1.32 eV. With vacancies in equilibrium, r²SCAN has at most about 10^-5 of the guests as interstitials at 400 °C. So a measured diffusivity would be that much lower, unless the guest moves faster with vacancies, which wasn't calculated. Such traps lower the effective diffusivity, but not the steady permeation by interstitials.", "values": {"migration barrier in all three dimensions, eV": {"static": {"r²SCAN": 0.25, "r²SCAN+rVV10": 0.25, "PBEsol": 0.16, "RPBE": 0.19}, "with zero-point energies": {"r²SCAN": 0.22, "r²SCAN+rVV10": 0.22, "PBEsol": 0.13, "RPBE": 0.15}}, "agreement": "r²SCAN, r²SCAN+rVV10, PBEsol and RPBE put the lowest static barrier from 0.16 to 0.25 eV, a spread of 36% of r²SCAN's value. Only r²SCAN is at its own minimum and saddle, which may explain part of that.", "diffusivity": {"log₁₀ D, with D in m²/s": {"100 °C": {"r²SCAN": -10.3, "r²SCAN+rVV10": -10.3, "PBEsol": -9.2, "RPBE": -9.6}, "400 °C": {"r²SCAN": -8.9, "r²SCAN+rVV10": -8.9, "PBEsol": -8.3, "RPBE": -8.5}, "800 °C": {"r²SCAN": -8.3, "r²SCAN+rVV10": -8.3, "PBEsol": -7.9, "RPBE": -8.1}}, "activation energy at 400 °C, eV": {"r²SCAN": 0.23, "r²SCAN+rVV10": 0.23, "PBEsol": 0.14, "RPBE": 0.17}, "log₁₀ D₀ at 400 °C, with D₀ in m²/s": {"r²SCAN": -7.2, "r²SCAN+rVV10": -7.2, "PBEsol": -7.3, "RPBE": -7.3}}, "log₁₀ of the permeability, in atoms m⁻¹ s⁻¹": {"under B₂H₆ and H₂": {"100 °C": {"r²SCAN": -15.0, "r²SCAN+rVV10": -14.2, "PBEsol": -11.1, "RPBE": -10.2}, "400 °C": {"r²SCAN": 3.7, "r²SCAN+rVV10": 4.2, "PBEsol": 5.8, "RPBE": 6.3}, "800 °C": {"r²SCAN": 12.5, "r²SCAN+rVV10": 12.8, "PBEsol": 13.8, "RPBE": 14.1}}}}, "the lowest form, in r²SCAN": {"form": "The guest lies 1.43 Å from the nearest site, which is one of Ni.", "guest's nearest atoms' distances, Å": {"Ni": [1.79, 1.79], "Al": [2.13, 2.13, 2.13, 2.13]}, "guest's Bader charge, e": -1.7, "guest's Bader volume, Å³": 12.8, "quanta of the guest's vibrations, meV": [70, 70, 112], "relaxation volume, Å³": 12.1, "strain energy of the fixed cell, eV": 0.07, "atoms around the guest (x y z from it, Å)": "Ni 0.00 0.00 1.79; Ni 0.00 0.00 -1.79; Al -1.50 -1.50 0.00; Al 1.50 1.50 0.00; Al -1.50 1.50 0.00; Al 1.50 -1.50 0.00; Ni -2.86 0.00 -1.45; Ni 0.00 -2.86 -1.45; Ni -2.86 0.00 1.45; Ni 0.00 -2.86 1.45; Ni 2.86 0.00 -1.45; Ni 0.00 2.86 -1.45; Ni 2.86 0.00 1.45; Ni 0.00 2.86 1.45"}, "the highest saddle for travel in all three dimensions, in r²SCAN": {"on a hop in which": "the guest moves 0.85 Å", "form": "The guest lies 1.44 Å from the nearest site, which is one of Al.", "guest's nearest atoms' distances, Å": {"Ni": [1.93, 1.93, 1.98, 1.98], "Al": [1.95, 1.95]}, "guest's Bader charge, e": -1.38, "guest's Bader volume, Å³": 10.7, "quanta of the guest's vibrations across the path, meV": [72, 109], "relaxation volume, Å³": 12.7, "strain energy of the fixed cell, eV": 0.07, "atoms around the guest (x y z from it, Å)": "Ni -1.26 0.00 -1.46; Ni -1.26 0.00 1.46; Al 0.18 -1.94 0.00; Al 0.18 1.94 0.00; Ni 1.46 0.00 1.34; Ni 1.46 0.00 -1.34; Al -2.67 1.46 0.00; Al -2.67 -1.46 0.00; Al 0.15 1.48 2.85; Al 0.15 -1.48 2.85; Al 0.15 1.48 -2.85; Al 0.15 -1.48 -2.85; Al 2.98 1.46 0.00; Al 2.98 -1.46 0.00"}, "path": {"about": "These hops can be repeated without end, with any steps between forms that differ by under 0.35 Å, which are taken to have no barrier and aren't listed. Energies here are r²SCAN's with the quicker settings, which can be 0.1 eV or more off, over form A, which is the lowest. A form with no energy wasn't fully relaxed in DFT, and its shape may be a learned potential's.", "forms": {"A": {"energy, eV": 0.0, "form": "The guest lies 1.43 Å from the nearest site, which is one of Ni.", "guest's nearest atoms' distances, Å": {"Ni": [1.79, 1.79], "Al": [2.13, 2.13, 2.13, 2.13]}}, "B": {"energy, eV": 0.17, "form": "The guest lies 1.54 Å from the nearest site, which is one of Ni.", "guest's nearest atoms' distances, Å": {"Ni": [1.85, 1.85], "Al": [2.04, 2.04, 2.36, 2.36]}}, "C": {"energy, eV": 0.24, "form": "The guest lies 1.43 Å from the nearest site, which is one of Al.", "guest's nearest atoms' distances, Å": {"Al": [1.95, 1.95], "Ni": [1.95, 1.95, 1.95, 1.95]}}}, "hops": [{"from": "A", "to": "B", "top, eV": null, "note": "No saddle was shown to join these forms. The path is a learned potential's or a straight one, which DFT checked only by single points."}, {"from": "B", "to": "C", "in which": "the guest moves 0.85 Å", "top, eV": 0.25}, {"from": "C", "to": "B", "in which": "the guest moves 0.85 Å", "top, eV": 0.25}, {"from": "B", "to": "A", "top, eV": null, "note": "No saddle was shown to join these forms. The path is a learned potential's or a straight one, which DFT checked only by single points."}]}, "notes_on_the_results": {"doubts": ["The barrier rests on a hop that DFT checked only by single points, as no descent from a saddle confirmed it. No path was found without that hop."]}, "run_times": ["a perfect crystal, relaxed in r²SCAN in VASP, 5 runs (1 to 12 atoms): 49 to 417 s each on 32 vCPUs (AMD EPYC, Intel Xeon).", "a perfect crystal, relaxed in PBEsol in VASP, 4 runs (1 to 12 atoms): 27 to 209 s each on 32 vCPUs (AMD EPYC, Intel Xeon).", "a perfect crystal, relaxed in RPBE in VASP, 4 runs (1 to 12 atoms): 27 to 324 s each on 32 vCPUs (AMD EPYC, Intel Xeon).", "a perfect crystal, relaxed in r²SCAN+rVV10 in VASP, 4 runs (1 to 12 atoms): 52 to 400 s each on 32 vCPUs (AMD EPYC, Intel Xeon).", "a reference gas, relaxed in r²SCAN in VASP, with its vibrations, 2 runs (2 to 8 atoms): 197 to 926 s each on 16 vCPUs (AMD EPYC).", "a reference gas, relaxed in PBEsol in VASP, with its vibrations, 2 runs (2 to 8 atoms): 195 to 347 s each on 16 vCPUs (AMD EPYC).", "a reference gas, relaxed in RPBE in VASP, with its vibrations, 2 runs (2 to 8 atoms): 90 to 338 s each on 16 vCPUs (AMD EPYC).", "a reference gas, relaxed in r²SCAN+rVV10 in VASP, with its vibrations, 2 runs (2 to 8 atoms): 550 to 2,376 s each on 16 vCPUs (AMD EPYC).", "single points in r²SCAN and r²SCAN+rVV10 in VASP, with Bader charges by critic2, and r²SCAN's levels on the fine mesh, 4 runs (108 to 109 atoms): 1,374 to 4,968 s each on 32 vCPUs (AMD EPYC, Intel Xeon).", "a PBEsol single point in VASP, on the coarse mesh, 4 runs (108 to 109 atoms): 466 to 599 s each on 16 vCPUs (AMD EPYC, Intel Xeon).", "a RPBE single point in VASP, on the coarse mesh, 4 runs (108 to 109 atoms): 434 to 1,090 s each on 16 vCPUs (AMD EPYC, Intel Xeon).", "a search for forms and paths with the learned potential PET-OMat-S 1.0, which only proposes structures (109 atoms): 1,185 s on 8 vCPUs (AMD EPYC).", "a search for forms and paths with the learned potential PET-MAD-S 1.6, which only proposes structures (109 atoms): 657 s on 8 vCPUs (AMD EPYC).", "the choice of the next runs, with any further paths from the learned potential PET-OMat-S 1.0, 16 runs: 2 to 201 s each on 4 vCPUs (AMD EPYC, Intel Xeon).", "a r²SCAN single point in VASP, to screen a proposed structure, 28 runs (109 atoms): 465 to 1,919 s each on 16 vCPUs (AMD EPYC, Intel Xeon).", "a r²SCAN relaxation in VASP, with the guest's force constants, 3 runs (109 atoms): 1,510 to 2,006 s each on 32 vCPUs (AMD EPYC, Intel Xeon).", "a r²SCAN search for a saddle in VASP, with the guest's force constants and a descent to its ends, 5 runs (109 atoms): 1,742 to 5,534 s each on 32 vCPUs (AMD EPYC).", "a r²SCAN search for a saddle in VASP, from an elastic band, with the guest's force constants and a descent to its ends (109 atoms): 10,463 s on 32 vCPUs (AMD EPYC).", "PBEsol single points in VASP, with and without spin, 2 runs (109 atoms): 1,407 to 1,429 s each on 16 vCPUs (Intel Xeon)."]}